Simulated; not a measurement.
{"formula": "Sc6InS4", "space_group": "Cmcm", "property": "surface energy and work function", "of": {"face": "(1 0 0)", "termination": "Sc6InS4, with Sc6InS4 at 1.84 Å beneath it as cut"}, "method": {"name": "r²SCAN on a slab", "program": "dft", "known_error": "In our r²SCAN tests, work functions were 0.2 eV too low on average and up to 0.7 (37 faces of 16 crystals), and five elements' mean surface energies within 21% of measurement; compounds' are untested."}, "notes": ["The surface stress is rough: in our test on one face of a metal, it went from 0.8 to 1.9 N/m with the mesh and the thickness.", "The slab is bare and stoichiometric. A learned potential (PET-OMat) chose its cut and starting positions, from which r²SCAN relaxed it. A reconstruction may have been missed, and no other thickness was tried."], "values": {"surface_energy_J_per_m2": 1.26, "work_function_eV": 2.98, "tensile_surface_stress_averaged_over_directions_N_per_m": 0.7, "outer_atoms_move_out_from_slab_middle_A": {"Sc": {"least": -0.29, "greatest": -0.15}, "In": -0.04, "S": 0.1}}, "structure": {"cell": {"a": 3.685, "b": 12.318, "c": 18.866}, "sites": [["Sc", "4a", 0, 0, 0], ["Sc", "4c", 0, 0.1438, 0.25], ["Sc", "8f", 0, 0.2731, 0.5849], ["Sc", "8f", 0, 0.4599, 0.1586], ["In", "4c", 0, 0.8305, 0.25], ["S", "8f", 0, 0.0915, 0.1214], ["S", "8f", 0, 0.3617, 0.0403]], "relaxed_in": "r²SCAN", "starting_structure": "a guess, made by putting other elements into another crystal's structure, and relaxing or resizing it with learned potentials", "slab": {"atoms": 132, "thickness_A": 11.1, "surface_cell": {"a": 12.32, "b": 18.87, "gamma": 90.0}}}, "ground_state": {"method": "r²SCAN", "program": "dft", "energy_above_hull_meV_per_atom": 0, "magnetic_order": "none"}, "notes_on_the_results": {"notes": ["The cut breaks 20.7 Sc–Sc (3.39 to 3.68 Å), 13.8 Sc–S (2.55 to 2.62 Å) and 5.2 Sc–In (2.95 to 2.98 Å) bonds per nm², for the two new faces together."]}, "run_times": {"this_property": ["The learned potential PET-OMat, first guess at the structure, which DFT may not use (22 atoms): 8 s on 4 vCPUs (AMD EPYC).", "The learned potential PET-OMat, screening and relaxations of candidate slabs, 4 runs: from 10 s (at most 112 atoms) to 6.3 min (at most 112 atoms, 13 faces) on 16 vCPUs (AMD EPYC), summing to 9.3 min.", "r²SCAN relaxation in a fixed cell, 4 runs (cell with vacuum): from 56 s (44 atoms, 30 k-points, 5 steps) to 2.3 min (88 atoms, 10 k-points, 5 steps) on 16 vCPUs (AMD EPYC), summing to 6.6 min.", "r²SCAN single point, 8 runs: from 48 s (22 atoms, 504 k-points) to 2.1 min (44 atoms, 288 k-points) on 16 vCPUs (AMD EPYC), summing to 12 min.", "Together these used 7.4 vCPU-hours.", "These runs were for 4 cuts of its faces together."]}}